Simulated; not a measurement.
{"formula": "BaCu2Al5", "space_group": "Immm", "property": "relaxed structure and formation energy", "method": {"name": "r²SCAN", "program": "dft", "known_error": "On alloys and other crystals with few anions or none in our tests, it missed measured formation enthalpies by 0.05 eV per atom and volumes by 1.5% on average. Its competing phases and elements may have used one too. Put on one zero, their energies agreed within 0.13 meV per atom in nine of ten, but about one magnetic run in fifty ended in another state."}, "notes": ["A learned potential took the relaxation's first steps, and DFT finished it. No distortion of lower symmetry was looked for, except any that an order of spins or orbitals brings, so the crystal may be unstable against one.", "The hull is built from a list of measured and predicted phases of these elements, in the same method. Most of those were relaxed by a learned potential and then loosely by DFT, which in a few left the potential's cell as it was.", "In our tests the cohesive energies of 22 transition metals missed by 0.4 eV per atom on average, and a compound carries its elements' errors in proportion.", "The states at the Fermi level are averaged over about 0.1 eV.", "A label such as Al1 counts that element's sites, in the structure's order.", "The formation energy is relative to bcc Ba, fcc Cu and fcc Al.", "Our list of phases has no other structure of this formula, so none was compared."], "values": {"formation_energy_eV_per_atom": -0.299, "energy_above_hull_meV_per_atom": 0, "cohesive_energy_eV_per_atom": 3.77, "band_gap_eV": 0.0, "states_at_fermi_level_per_eV_per_atom": 0.24, "unenhanced_sommerfeld_coefficient_mJ_per_K2_per_mol_of_atoms": 0.57, "density_g_per_cm3": 4.43, "volume_Å3_per_atom": 18.7, "magnetic_order": "none", "dimensions_of_bonding": 3, "is_polar": false, "nearest_neighbours_Å": {"Cu–Al": 2.36, "Ba–Cu": 3.36}, "neighbours": {"Ba": "4 Cu at 3.36 Å, 14 Al (8 at 3.46, 2 at 3.62 and 4 at 3.68 Å) and 2 Ba at 4.11 Å", "Cu": "7 Al (1 at 2.36, 2 at 2.52 and 4 at 2.57 Å) and 2 Ba at 3.36 Å", "Al1": "2 Cu at 2.36 Å (180° apart), 8 Al at 2.92 Å and 2 Ba at 3.62 Å", "Al2": "3 Cu (1 at 2.52 and 2 at 2.57 Å), 6 Al (1 at 2.68, 4 at 2.92 and 1 at 3.18 Å) and 3 Ba (2 at 3.46 and 1 at 3.68 Å)"}, "lowest_mixture_of_other_formulas": [{"formula": "BaCu2Al3", "space_group": "Cmcm", "share_of_atoms": 0.45, "formation_energy_eV_per_atom": -0.336, "structure_is_from": "OQMD"}, {"formula": "CuAl2", "space_group": "Fm-3m", "share_of_atoms": 0.3, "formation_energy_eV_per_atom": -0.211, "structure_is_from": "the Materials Project"}, {"formula": "BaAl4", "space_group": "I4/mmm", "share_of_atoms": 0.25, "formation_energy_eV_per_atom": -0.28, "structure_is_from": "the Materials Project"}], "energy_above_that_mixture_meV_per_atom": -14}, "structure": {"cell": {"a": 4.109, "b": 7.247, "c": 10.049}, "sites": [["Ba", "2a", 0, 0, 0], ["Cu", "4j", 0.5, 0, 0.2649], ["Al", "2d", 0.5, 0, 0.5], ["Al", "8l", 0, 0.1846, 0.3416]], "relaxed_in": "r²SCAN", "before_relaxation": {"source": "a calculated one from the Alexandria database", "space_group": "Immm", "cell": {"a": 4.142, "b": 7.298, "c": 10.088}, "sites": [["Ba", "2a", 0, 0, 0], ["Cu", "4j", 0.5, 0, 0.2636], ["Al", "2d", 0.5, 0, 0.5], ["Al", "8l", 0, 0.1852, 0.3432]]}}, "notes_on_the_results": {"notes": ["The relaxed crystal is itself among the listed phases, one from Alexandria.", "No moments survive from a start with parallel spins."]}, "run_times": {"relaxation_and_ground_state": ["The learned potential PET-MAD, first guess at the structure, which DFT may not use (8 atoms): 12 s on 4 vCPUs (AMD EPYC).", "r²SCAN single point, 4 runs (8 atoms): from 9 s (288 k-points, light settings) to 16 s (576 k-points) on 4 vCPUs (AMD EPYC), summing to 49 s.", "r²SCAN relaxation, 2 runs (8 atoms): 10 s (288 k-points, 5 steps) and 11 s (576 k-points, 3 steps) on 16 vCPUs (AMD EPYC).", "r²SCAN single point with band energies (8 atoms, 288 k-points, bands at 244 k-points): 11 s on 16 vCPUs (AMD EPYC).", "Together these used 13 vCPU-minutes."]}}